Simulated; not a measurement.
{"formula": "BaCaPd10", "space_group": "Pmmm", "property": "optical response and colour of a metal", "method": {"name": "r²SCAN", "program": "dft", "known_error": "In our tests on 21 metals, its reflectance near 633 nm missed the measured one by 4 percentage points in the median, but by 19 to 28 in copper, TiN and AuAl₂, and in an earlier test by 38 in VN."}, "notes": ["The spectrum is that of independent particles, without local fields or spin–orbit coupling. The free electrons' damping isn't calculated, but taken as 0.1 eV. The transitions between bands are smeared by 0.1 eV, and their lifetimes, which would smooth peaks and dips, are left out.", "A reflectance is a flat surface's at normal incidence, and the colour is that of its mirror reflection in daylight. They and ε are means over polarisations. The film is free-standing and has that mean ε, and the sunlight is AM1.5G. The sphere is far smaller than the wavelength, and a value for a range is a mean over photon energy.", "The lowest plasmon is taken as the first energy at which ε₁ rises through zero with an ε₂ under 2, or under 5 if that zero is sharp. The strongest peak of energy loss can lie far higher."], "structure": {"cell": {"a": 4.41, "b": 5.397, "c": 9.383}, "sites": [["Ba", "1a", 0, 0, 0], ["Ca", "1g", 0, 0.5, 0.5], ["Pd", "1d", 0.5, 0, 0.5], ["Pd", "1f", 0.5, 0.5, 0], ["Pd", "2q", 0, 0, 0.3414], ["Pd", "2r", 0, 0.5, 0.1779], ["Pd", "4v", 0.5, 0.2521, 0.2561]], "relaxed_in": "r²SCAN", "starting_structure": "a calculated one from the Alexandria database"}, "values": {"unscreened_plasma_energy_of_free_electrons_eV": 4.16, "least_unscreened_plasma_energy_over_polarisations_eV": 3.69, "polarisation_of_plasmon_and_onset": "along a", "lowest_plasmon_eV": 7.55, "interband_onset_eV": null, "reflectance_percent": {"450 nm": 56, "550 nm": 58, "633 nm": 62, "650 nm": 62}, "permittivity_at_633_nm": {"ε1": -8.0, "ε2": 17}, "interband_ε2": {"0.5 eV": 46, "0.75 eV": 40, "1 eV": 37, "1.25 eV": 39, "1.5 eV": 28, "2 eV": 17, "3 eV": 9.4, "5 eV": 5.3}, "plasmonic_quality_−ε1/ε2_at_633_nm": 0.46, "colour_CIELAB": {"L*": 81, "a*": 2, "b*": 2, "C*": 3}, "sunlight_absorbed_by_an_opaque_piece_percent": 36, "daylight_through_a_10_nm_film_percent": 28, "width_of_hyperbolic_range_eV": 0.0, "absorption_of_a_small_sphere_in_water_um2_per_um3": {"400 to 700 nm": 19, "700 to 1350 nm": 4.5}, "mean_interband_ε2_from_800_to_2500_nm": 37}, "ground_state": {"method": "r²SCAN", "program": "dft", "energy_above_hull_meV_per_atom": 8, "magnetic_order": "none"}, "notes_on_the_results": {"notes": ["The free electrons' plasma energy is 4.16 eV (4.8 along a, 3.9 along b and 3.7 along c). The plasmon is given for light polarised along a, where the crystal conducts best. That polarisation's ε₁ first rises through zero at 1.03 eV, but with an ε₂ of 37 that is too damped to count as a plasmon. The lowest zero that is sharp, or has little loss, is the plasmon at 7.55 eV. By axis, the lowest plasmons are: 7.55 eV (a zero at 1.03 eV is too damped) along a, none under 8 eV along b and none under 8 eV along c.", "For light polarised along a, the ε₂ of the transitions between bands is already over 1 at 0.3 eV, the lowest energy that is looked at, so no onset is given. A clear window, in which it stays under 1 just above the plasmon, is looked for only where the plasmon lies under 5 eV.", "At 633 nm, depending on the polarisation, it reflects 67% along a, 59% along b and 58% along c, a contrast of 10 points by the unrounded values.", "The absorption of a small sphere of it in water has no strong, clear peak between 0.5 and 5 eV, but rises to 92 μm² per μm³ by 5 eV. The sphere's plasmon needs ε₁ near −3.5 and a small ε₂.", "From 7.55 eV to 8 eV, the highest that is looked at, ε₁ is negative for one polarisation and positive for another, and that is the widest of several such stretches. But to count as hyperbolic it has to be larger in size than ε₂ in both, and no such range is 0.05 eV wide. Within that stretch it comes nearest at 7.70 eV, where ε is 0.29 + 1.3i along a, −0.44 + 2.0i along b and −0.39 + 2.1i along c."]}, "run_times": {"this_property": ["r²SCAN single point with independent-particle optics (12 atoms, 280 k-points, 140-point k-mesh for the optics, 228 bands, k·p interpolation between the k-points): 5.2 min on 4 vCPUs (AMD EPYC)."]}}